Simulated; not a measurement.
{"formula": "Ge2TeSe", "space_group": "Pm", "property": "point defect", "of": {"defect": "F on Se's site"}, "method": {"name": "r²SCAN+rVV10 supercell at one k-point, searched from several starting structures in PBEsol, corrected for its size, and set against HSE06's band edges", "program": "VASP 6.6.1, with our DFT code for the band edges and the permittivity, and pydefect 0.10.1 for the correction", "known_error": "Twenty donors' levels were 0.15 eV from measured ones on average, but the seven deeper than 0.1 eV were 0.4 off and the worst 1.4; formation energies were 0.5 eV off for Schottky and Frenkel pairs, nearly all in halides, and a like calculation of neutral oxygen vacancies was 0.8 eV off; those tests had no host whose gap r²SCAN closes."}, "notes": ["Charges from +1 to −1 were calculated, in a supercell of 48 atoms whose images lie 11.1 Å apart. There, at one mean-value k-point, away from Γ, VASP relaxed nine defect structures with PBEsol, and then, with r²SCAN+rVV10, the best at each charge that the defect held. A relaxation stops, often at its first step in the second functional, once it is predicted to gain under 4 meV more in the first or 8 meV in the second, and that gain is counted. One that runs out of steps may have up to 50 meV left. The size correction (after Kumagai and Oba) uses a static permittivity of 37 to 99 by axis, from our DFT code's perturbation theory with r²SCAN. That functional gives this crystal next to no gap, so the permittivity is a rough one, from a coarse k-mesh that avoids the points of high symmetry."], "caution": "Some of these results are doubtful; see the notes after them.", "structure": {"cell": {"a": 4.276, "b": 4.045, "c": 5.91, "beta": 94.32}, "sites": [["Ge", "1a", 0, 0, 0], ["Ge", "1b", 0.4645, 0.5, 0.4688], ["Te", "1a", 0.9223, 0, 0.5162], ["Se", "1b", 0.3965, 0.5, 0.03]], "relaxed_in": "r²SCAN+rVV10", "starting_structure": "an ordered model of a disordered alloy, made by putting other elements into a structure from the Materials Project or the Crystallography Open Database and relaxing it with the learned potential PET-OMat"}, "values": {"host_band_gap_eV": 0.2, "stable_charges": [0, -1], "transition_levels": [{"charges": "0/-1", "above_valence_band_eV": 0.0, "below_conduction_band_eV": 0.2, "kind": "shallow acceptor"}], "formation_energy_with_fermi_level_at_valence_band_top_eV": {"+1": 1.52, "0": 1.28, "-1": 1.28}, "formation_energy_with_fermi_level_in_mid_gap_eV": 1.18, "growth_for_these_energies": {"favours_the_defect": "most", "chemical_potentials_from_elements_at_0_K_eV": {"F": -3.33, "Se": -0.48}, "in_equilibrium_with": ["the phases into which the crystal would decompose, in its place", "elemental Ge", "solid GeTe from Alexandria", "solid Ge₃F₈ from the Materials Project"]}}, "ground_state": {"method": "r²SCAN+rVV10", "program": "our DFT code", "energy_above_hull_meV_per_atom": 58, "magnetic_order": "none"}, "notes_on_the_results": {"notes": ["Aligned by the mean electrostatic potential, HSE06's valence-band top lies 0.05 eV below r²SCAN+rVV10's, and its conduction-band bottom 0.13 eV above r²SCAN+rVV10's, whose gap is 0.03 eV with the supercell's settings. Since its bands meet or nearly do, r²SCAN+rVV10's edges needn't be the same states as HSE06's, so whatever rests on them is rough. Spin–orbit coupling is left out, and may narrow that gap by up to a few tenths of an eV. Unless it is said below, a deep level stays put while those edges move, so its depth changes by that edge's shift.", "The level (0/−1) is shallow: no deeper state of its hole was found by a search that began in PBEsol, and a hydrogen-like model with a calculated band mass of 0.11 free-electron masses binds it by under 0.01 eV. No positive state was found to be stable in the gap (though the crossing (+1/−1) lies only 0.12 eV inside the valence band).", "At a charge of −1, it has 2 Ge at 1.90 to 2.46 Å, where Se had 3 Ge at 2.59 to 2.64 Å, and lies 1.0 Å off the site, and one Ge atom has moved 0.9 Å towards the defect's site.", "At a charge of +1 it or the atoms near it can rearrange, but the best such structure that was found misses being stable by 0.23 eV where it comes nearest: it has 2 Ge at 2.05 to 2.09 Å, where Se had 3 Ge at 2.59 to 2.64 Å, and lies 0.7 Å off the site.", "These energies put the crystal 58 meV per atom above its competing phases of other formulas, so it is taken as level with them, which narrows the chemical potentials' range or fixes them.", "F₂ is taken as no richer than at 1000 K and 1 bar, and all else is at 0 K. No growth is in equilibrium with so unstable a crystal. Its own atoms' chemical potentials are on average 0.06 eV higher than those that are used, and one element's may be several times that, which would shift the formation energies, but not the levels.", "With so narrow a gap in r²SCAN the bands are far from parabolic, so the band mass is rough, and so is a shallow level's depth. Only the nearest neighbours are listed, so longer bonds may be left out.", "The remaining notes are on the crystal's structure and ground state.", "The ground state's bands, in r²SCAN+rVV10, touch or overlap only slightly, and that functional can close a real gap."]}, "run_times": {"this_property": ["Our DFT code, r²SCAN single point, 2 runs (4 atoms): 5 s (90 k-points) and 8 s (350 k-points) on 4 vCPUs (AMD EPYC).", "Our DFT code, r²SCAN single point with band energies, 6 runs (4 atoms): from 6 s (216 k-points, bands at 20 k-points) to 15 s (216 k-points, bands at 339 k-points) on 4 vCPUs (AMD EPYC), summing to 53 s.", "Our DFT code, r²SCAN single point with band energies (4 atoms, 216 k-points, bands at 2,024 k-points): 24 s on 16 vCPUs (AMD EPYC).", "Our DFT code, HSE06 single point with band energies, 4 runs (4 atoms, 168 k-points): from 54 s (bands at 3 k-points) to 3.1 min (bands at 9 k-points) on 16 vCPUs, summing to 6.4 min.", "Our DFT code, r²SCAN DFPT permittivity and Born charges with their ground state (4 atoms, 72 k-points): 79 s on 4 vCPUs (AMD EPYC).", "Our DFT code, r²SCAN DFPT Γ-point phonons with their ground state (4 atoms, 72 k-points): 3.1 min on 4 vCPUs (AMD EPYC).", "pydefect, finite-size charge corrections, 8 runs: 3 s each on 4 vCPUs (AMD EPYC), summing to 24 s.", "Its runs, timed or not, include those on the perfect crystal, and any on an element, but not those behind its hull of competing phases."]}}